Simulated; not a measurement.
{"property": "adsorption energy", "adsorbate": "SO2", "adsorbate_name": "sulfur dioxide", "adsorbate_formula": "O2S", "surface": "bare monoclinic ZrO₂(-111)", "series": ["Adsorption of SO2 on bare oxides, changing the oxide"], "definition": "The energy of the slab with one adsorbate, less those of the relaxed clean slab and the free adsorbate, so that a negative one means binding. It has no zero-point, thermal or spin–orbit term.", "method": "Plane-wave PAW DFT, with a dipole correction and Gaussian smearing of 0.01 eV, extrapolated to none. r²SCAN+rVV10 relaxed the slabs at a cutoff of 570 eV with the Γ point. rev-vdW-DF2, RPBE-D3, HSE06-D3 and ωB97M-V are self-consistent single points on those structures, at 510 eV (570 for ωB97M-V). D3 is the dftd3 library's, with zero damping for RPBE and Becke–Johnson damping for HSE06. The free adsorbate is in a box, at Γ. The DFT code's cutoffs are the middle of a smooth edge, and its single points have its search for lower electronic states. The slab's runs have no spin, and that with the adsorbate was tested for a magnetic state.", "slab": "The slab was cut from the bulk crystal, with 3 trilayers, of which the lowest is held. Its back is bare and relaxed. Its cell has 72 O and 36 Zr, and one adsorbate on one side, which is 0.75 per nm².", "search": "The learned potential PET-MAD with D3 proposed poses from 80 starts and 24 further moves. DFT took a few steps in 9 trials, and went on to relax 3. The search was for the whole molecule, and didn't look for its reactions, whose products may lie much lower. Starts were put in contact, so a barrier may lie between the gas and a structure here.", "known_errors": "Against 25 measured energies of small molecules on bare MgO, TiO₂ and ZnO, r²SCAN+rVV10 passed our check. It missed them by 0.12 eV on average (20% of their mean), always binding too strongly, and changes between like cases by 0.08 eV (23%). The other methods' errors in the energies were 9% in rev-vdW-DF2, 17% in RPBE-D3, 24% in HSE06-D3 and 19% in ωB97M-V. None of those adsorbates had S, so this case counts as unchecked. In 76 adsorptions of molecules on silicon and, less often, its oxide and nitride, mostly weak ones, the mean differences from our values corrected to CCSD(T) were 8% (0.05 eV) for r²SCAN+rVV10, 10% for rev-vdW-DF2, 12% for ωB97M-V, 15% for RPBE-D3 and 17% for HSE06-D3. In 70 random cases, two searches that were at least as thorough as this one differed by over 0.05 eV in five (by up to 1.2 eV, or about 50%), and in a sixth only one of them found a minimum with the molecule whole. So a lower structure is missed in a few per cent or more. In 25 cases, 1.3 to 2 times the area moved the energy by 0.02 eV on average (1%), and 0.19 at most. In 27 cases on nine crystalline faces, a slab half as thick again moved it by 0.01 eV on average (1%) and 0.08 at most, but on rutile TiO₂(110) the thickness moved it by up to 0.3 eV (12%).", "adsorption_energy_eV": {"r²SCAN+rVV10": -2.38, "rev-vdW-DF2": -1.95, "RPBE-D3": -1.46, "HSE06-D3": -2.53, "ωB97M-V": -2.49}, "agreement": "The 5 functionals agree on the sign. They span 1.07 eV, or 45% of r²SCAN+rVV10's value.", "log10_of_the_desorption_rate_per_s": {"about": "Only an estimate, which takes the binding energy for the barrier. Its prefactor of 1e16 per second is assumed, and could be off by two or three powers of ten. Each 0.1 eV of error in the energy is about another, and r²SCAN+rVV10 mostly binds too strongly, so the true rate is probably higher, and may lie outside the range. A reaction may come first.", "150 °C": {"r²SCAN+rVV10": -12, "range_over_the_functionals": [-14, -1]}, "300 °C": {"r²SCAN+rVV10": -5, "range_over_the_functionals": [-6, 3]}}, "in_r²SCAN+rVV10": {"geometry": {"about": "A bond here is a distance within 0.4 Å of the sum of two covalent radii, or 0.3 Å with H.", "binding": "2 of its O are each bonded to 1 Zr of the surface; its S is bonded to 1 O of the surface.", "bonds_to_the_surface": {"adsorbate O (which had bonds to 1 S) to surface Zr (which had bonds to 6 O)": {"ang": [2.21, 2.24], "bond_index_ICOBI": [0.47, 0.45]}, "adsorbate S (which had bonds to 2 O) to surface O (which had bonds to 2 Zr)": {"ang": [1.6], "bond_index_ICOBI": [0.81]}}, "height_of_its_lowest_O_over_the_outermost_O_ang": 0.69, "its_most_changed_bonds_free_and_adsorbed_ang": {"S–O": [[1.437, 1.526], [1.437, 1.526]]}, "angles_free_and_adsorbed_deg": {"at its bonded S": [[119.1], [109.2]]}, "largest_move_in_the_slab_but_for_H_ang": {"O": 0.51}, "shortest_distance_to_its_periodic_images_ang": 9.64}, "parts_of_the_energy_eV": {"straining_the_slab": 1.92, "straining_the_adsorbate": 0.53, "joining_the_two_in_those_shapes": -4.83}, "rVV10's_term_within_the_whole_eV": -0.3, "bader_charges_e": {"net_on_the_adsorbate's_atoms": -0.11, "at_its_closest_bonds_before_and_after": {"adsorbate O (which had bonds to 1 S)": [-1.23, -1.37], "surface Zr (which had bonds to 6 O)": [2.65, 2.69], "adsorbate S (which had bonds to 2 O)": [2.46, 2.61], "surface O (which had bonds to 2 Zr)": [-1.21, -1.36]}}, "dipole_of_the_free_adsorbate_debye": 1.56, "shift_of_the_vacuum_level_on_adsorption_eV": 0.25, "vibrations": {"about": "Harmonic and unscaled. The slab is fixed but for atoms bonded to the adsorbate (unless 6.5 or more times as heavy as their partner), so some modes are partly the slab's. The zero-point change is with all of it fixed. The adsorbed list has only modes with over 12% of their kinetic energy on the adsorbate, so it may lack the S–O stretching against the surface, in which mostly the slab's lighter atom moves. Modes against the surface are rough, and those under 100 cm⁻¹ aren't listed.", "free_per_cm": [1369, 1166, 519], "adsorbed_per_cm": [983, 956, 801, 644, 508, 420, 331, 313, 272, 244, 218, 191, 178, 140, 131], "change_of_zero_point_energy_on_adsorption_eV": 0.08}, "other_relaxed_structures": [{"binding": "1 of its O is bonded to 1 Zr of the surface; its S is bonded to 1 O of the surface; 1 of its O is bonded to 2 Zr of the surface.", "closest_bonds": ["adsorbate O (which had bonds to 1 S) to surface Zr (which had bonds to 6 O), 2.21 Å", "adsorbate S (which had bonds to 2 O) to surface O (which had bonds to 2 Zr), 1.63 Å"], "energy_from_the_same_zero_eV": -2.32}, {"binding": "1 of its O is bonded to 3 Zr of the surface; 1 of its O is bonded to 1 Zr of the surface; its S is bonded to 1 O of the surface. Within the slab 2 Zr–O bonds opened.", "closest_bonds": ["adsorbate O (which had bonds to 1 S) to surface Zr (which had bonds to 6 O), 2.21 Å", "adsorbate O (which had bonds to 1 S) to surface Zr (which had bonds to 6 O), 2.21 Å"], "energy_from_the_same_zero_eV": -2.13}], "structure": {"about": "In Å, from the slab's nearest atom, with z along the outward normal.", "cell_ang": [[11.97, 0.0, 0.0], [-4.981, 11.115, 0.0], [0.0, 0.0, 26.0]], "adsorbate": ["O 1.02 2.15 0.64", "S 0.11 1.06 1.19", "O -1.34 1.52 1.10"], "nearest_atoms_of_the_slab": ["O 0.00 0.00 0.00", "Zr 1.38 2.99 -1.37", "Zr -1.91 0.92 -0.98", "O -2.99 2.80 -0.58", "O -0.65 2.43 -1.48", "O 3.43 2.61 -0.72", "O 1.85 1.01 -2.03", "O 0.26 4.79 -1.07", "O -3.01 -1.05 -0.59", "Zr 0.94 -0.97 -1.66", "Zr -1.76 4.28 -1.29", "O 2.72 -1.00 -0.55", "Zr 3.92 0.59 -1.24"]}}, "orbital_levels_from_the_vacuum_eV": {"about": "A thin slab's edges differ from a thick crystal's, and may be those of either face. An empty level within 1.2 eV of the vacuum is left out.", "r²SCAN+rVV10": {"clean_slab_over_the_whole_zone": {"highest_filled": -6.85, "lowest_empty": -2.74}, "free_adsorbate": {"highest_filled": -8.32, "lowest_empty": -4.34}, "with_the_adsorbate_on_the_mesh": {"highest_filled": -6.94, "lowest_empty": -2.95, "shares_of_those_on_the_adsorbate": [0.62, 0.0]}}, "HSE06": {"clean_slab_over_the_whole_zone": {"highest_filled": -7.54, "lowest_empty": -2.34}, "free_adsorbate": {"highest_filled": -9.21, "lowest_empty": -3.88}, "with_the_adsorbate_on_the_mesh": {"highest_filled": -7.62, "lowest_empty": -2.55, "shares_of_those_on_the_adsorbate": [0.62, 0.0]}}}, "runs_below": "They are those on the slab with its adsorbate, and any that ran out of memory. The references' had like inputs, and are left out with their warnings. The first steps were stopped after six on purpose, which the DFT code can call a failure.", "run_times": ["search for poses with the learned potential PET-MAD-S 1.6.0 and D3 (111 atoms): 1,052 s on 16 vCPUs (AMD EPYC).", "r²SCAN+rVV10 first steps from several poses in the DFT code, 3 runs (111 atoms): 228 to 571 s each on 8 vCPUs (AMD EPYC, Intel Xeon).", "r²SCAN+rVV10 forces at displaced structures, for vibrations, in the DFT code (111 atoms): 2,591 s on 8 vCPUs (Intel Xeon).", "r²SCAN+rVV10 single point, 3 runs (111 atoms): 205 to 444 s each on 8 vCPUs (AMD EPYC, Intel Xeon).", "rev-vdW-DF2 and RPBE single points (111 atoms): 37 s on 8 vCPUs (AMD EPYC).", "HSE06 single point (111 atoms): 850 s on 8 vCPUs (Intel Xeon).", "ωB97M-V single point (111 atoms): 1,702 s on 8 vCPUs (AMD EPYC)."]}